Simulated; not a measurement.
{"formula": "Bi2OS2", "space_group": "P4/nmm", "property": "shifts of the vibrations at Γ with pressure", "method": {"name": "harmonic modes at Γ, from force constants by displacements in r²SCAN+rVV10, in cells with 2% less and more volume, with the shape and atoms relaxed", "program": "The DFT code, with our own scripts for the modes and their slopes", "known_error": "In our tests on 14 insulators without moments, half of 62 measured slopes, all under 10 cm⁻¹ per GPa, were met within 0.4, and nine in ten within 1.1."}, "notes": ["A Grüneisen parameter is −d ln ν/d ln V, and a slope is that times the frequency over the bulk modulus, both at zero pressure and 0 K.", "Under 50 cm⁻¹ neither a Grüneisen parameter nor a slope counts as a value, since a small error in the forces can change them much.", "In our tests, two codes' Grüneisen parameters differed by up to 0.15 for lines above 170 cm⁻¹, and mostly by up to 0.4 for those from 90 to 150, and none under 90 was compared. For a line near 90 cm⁻¹ that pressure softens fast, they were −5.9 and −4.4.", "Polar modes are taken at their transverse frequencies.", "The vibrations are calculated without spin–orbit coupling, which can shift them with such heavy atoms.", "The remaining notes are on the crystal's structure and ground state.", "The ground state's two gaps alone don't show whether spin–orbit coupling has inverted the bands.", "Without spin–orbit coupling, the gap in r²SCAN+rVV10 of a compound of Pb, Bi or Po can be far wider than the real one, as it is in PbTe and Bi₂Te₃.", "With spin–orbit coupling a gap in r²SCAN+rVV10 is usually too narrow, unless the bands are inverted, so it needn't be nearer the real one than the gap without."], "structure": {"origin_choice": 2, "cell": {"a": 3.948, "c": 13.913}, "sites": [["Bi", "2c", 0.25, 0.25, 0.0898], ["Bi", "2c", 0.25, 0.25, 0.6331], ["O", "2a", 0.75, 0.25, 0], ["S", "2c", 0.25, 0.25, 0.3924], ["S", "2c", 0.25, 0.25, 0.8129]], "relaxed_in": "r²SCAN+rVV10", "starting_structure": "a calculated one from the Materials Project"}, "values": {"highest_mode_slope_cm-1_per_GPa": 4.6, "highest_mode_gruneisen_parameter": 0.64, "least_gruneisen_parameter_of_modes_from_50_cm-1": 0.5, "modes": [{"frequency_cm-1": 30, "symmetry": "Eg", "allowed_in": "Raman", "gruneisen_parameter": null, "slope_cm-1_per_GPa": null, "kinetic_energy_and_motion": "Bi 95%"}, {"frequency_cm-1": 72, "symmetry": "A1g", "allowed_in": "Raman", "gruneisen_parameter": 3.7, "slope_cm-1_per_GPa": 4.0, "kinetic_energy_and_motion": "Bi 86%"}, {"frequency_cm-1": 85, "symmetry": "Eg", "allowed_in": "Raman", "gruneisen_parameter": 11.8, "slope_cm-1_per_GPa": 14.9, "kinetic_energy_and_motion": "S 96%"}, {"frequency_cm-1": 133, "symmetry": "A1g", "allowed_in": "Raman", "gruneisen_parameter": 0.8, "slope_cm-1_per_GPa": 1.6, "kinetic_energy_and_motion": "S 88%"}, {"frequency_cm-1": 139, "symmetry": "Eg", "allowed_in": "Raman", "gruneisen_parameter": 2.1, "slope_cm-1_per_GPa": 4.3, "kinetic_energy_and_motion": "S 98%"}, {"frequency_cm-1": 153, "symmetry": "A1g", "allowed_in": "Raman", "gruneisen_parameter": 0.5, "slope_cm-1_per_GPa": 1.1, "kinetic_energy_and_motion": "Bi 93%"}, {"frequency_cm-1": 357, "symmetry": "A1g", "allowed_in": "Raman", "gruneisen_parameter": 0.84, "slope_cm-1_per_GPa": 4.5, "kinetic_energy_and_motion": "S 91%"}, {"frequency_cm-1": 377, "symmetry": "B1g", "allowed_in": "Raman", "gruneisen_parameter": 0.8, "slope_cm-1_per_GPa": 4.5, "kinetic_energy_and_motion": "O 100%; stretches Bi–O"}, {"frequency_cm-1": 419, "symmetry": "Eg", "allowed_in": "Raman", "gruneisen_parameter": 0.92, "slope_cm-1_per_GPa": 5.7, "kinetic_energy_and_motion": "O 99%; stretches Bi–O"}, {"frequency_cm-1": 483, "symmetry": "A2u", "allowed_in": "infrared", "gruneisen_parameter": 0.64, "slope_cm-1_per_GPa": 4.6, "kinetic_energy_and_motion": "O 84%; stretches Bi–O"}], "other_modes_as_cm-1_and_gruneisen_parameter": [[61, 2.8], [65, 1.6], [70, 19.2], [122, 2.6], [131, 1.1], [261, 1.46], [294, 0.91]], "bulk_modulus_GPa": 67, "percent_change_of_axes_for_1_percent_of_volume": {"a": 0.2, "c": 0.61}}, "ground_state": {"method": "r²SCAN+rVV10", "program": "dft", "energy_above_hull_meV_per_atom": 0, "magnetic_order": "none"}, "notes_on_the_results": {"notes": ["A separate calculation of its harmonic spectrum, by frozen waves, found no imaginary mode at its own wavevectors."]}, "run_times": {"this_property": ["r²SCAN+rVV10 relaxation in a fixed cell, 5 runs (10 atoms, 196 k-points): from 11 s (3 steps) to 19 s (5 steps) on 16 vCPUs (AMD EPYC), summing to 76 s.", "r²SCAN+rVV10 finite-difference Γ-point phonons with their ground state, 4 runs (10 atoms): from 79 s (128 k-points) to 3.8 min (400 k-points) on 16 vCPUs (AMD EPYC), summing to 10 min.", "Together these used 3.0 vCPU-hours."]}}